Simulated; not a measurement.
{"formula": "La4SiAsS2", "space_group": "P2/m", "property": "orbital make-up of the electronic states", "method": {"name": "r²SCAN+rVV10, with Löwdin's projections of the states", "program": "our DFT code", "known_error": "In our tests on 61 crystals, our DFT code and VASP agreed within 0.05 eV on a centre and 1 point on a share nine times in ten, but another choice of orbitals often changes a share by 10 to 60% of itself, and typically moves a centre by 0.1 eV, or by 0.3 for an early metal's d and 0.7 for a metal's p."}, "notes": ["Our DFT code projects the states on free atoms' orbitals, made orthogonal by Löwdin's method, and our own script averages over energy, so counts and shares are approximate.", "A shell's centre is the mean energy of the middle 80% of its filled states, over all its element's atoms, and its marks are the means around their 10% and 90% points. Its count includes its share of the bonds, so a formally empty shell has one too.", "Energies are from the Fermi level, and states are counted down to −12 eV, or −17 for La 5d, Si 3p, As 4s, As 4p and S 3p. A shell may have gaps between its marks, so its centre is a mean and needn't be a level. Weight in a distant band can pull a mark far out, and the centre too.", "Densities of states are of both spins, and are converged to about 5%, except beside narrow peaks and in dips. Those at the Fermi level are averaged over about 0.1 eV, so beside a steep edge they take in its tail.", "The rest of the states lies in shells that aren't named, such as most elements' outer s, or in no orbital, as between the atoms. Most metals' empty p shells aren't projected on, so their neighbours' counts and shares take in part of that weight.", "The d shell of La is wide enough to take in part of the neighbours' states, so its weight in the filled states and at the Fermi level can be too high.", "The f shell of La is empty in the free atom, so its count is mixed in from other states, and its weight in the filled states and at the Fermi level depends much on the projection."], "structure": {"cell": {"a": 7.373, "b": 4.293, "c": 7.445, "beta": 109.65}, "sites": [["La", "2m", 0.2488, 0, 0.7522], ["La", "2n", 0.2495, 0.5, 0.2482], ["Si", "1a", 0, 0, 0], ["As", "1f", 0, 0.5, 0.5], ["S", "1e", 0.5, 0.5, 0], ["S", "1g", 0.5, 0, 0.5]], "relaxed_in": "r²SCAN+rVV10", "starting_structure": "a calculated one from the Alexandria database"}, "values": {"filled_shells": {"La 5d": {"electrons_per_atom": 2.0, "centre_eV": null, "lower_mark_eV": null, "upper_mark_eV": -0.7}, "La 4f": {"electrons_per_atom": 0.2, "centre_eV": -2.1, "lower_mark_eV": -4.6, "upper_mark_eV": -0.4}, "Si 3p": {"electrons_per_atom": 3.0, "centre_eV": -1.21, "lower_mark_eV": -1.8, "upper_mark_eV": -0.8}, "As 4s": {"electrons_per_atom": 1.5, "centre_eV": -10.31, "lower_mark_eV": -10.4, "upper_mark_eV": -10.2}, "As 4p": {"electrons_per_atom": 3.7, "centre_eV": -2.34, "lower_mark_eV": -2.9, "upper_mark_eV": -1.9}, "S 3p": {"electrons_per_atom": 4.6, "centre_eV": -4.19, "lower_mark_eV": -4.6, "upper_mark_eV": -3.5}}, "states_at_the_fermi_level_per_eV_per_atom": 0.27, "mean_states_per_eV_per_atom_in_ranges_from_the_fermi_level": {"−1.5 to 0 eV": 0.55, "−0.3 to 0 eV": 0.24, "0 to 0.3 eV": 0.36, "0 to 1.5 eV": 0.6}, "shares_at_the_fermi_level_percent": {"La 5d": 71, "La 4f": 11, "Si 3p": 7, "S 3p": 4, "As 4p": 3, "the rest": 4}, "states_at_the_fermi_level_per_eV_per_atom_of_its_element": {"La 5d": 0.38, "La 4f": 0.058, "Si 3p": 0.15, "As 4s": 0.001, "As 4p": 0.059, "S 3p": 0.043}}, "ground_state": {"method": "r²SCAN+rVV10", "program": "our DFT code", "energy_above_hull_meV_per_atom": 23, "magnetic_order": "none"}, "notes_on_the_results": {"notes": ["Part of La 5d lies far down, among the s bands, which pull its lower mark down to −8.0 eV, and can pull its centre too, which comes out at −2.76 eV, so neither is given as a value.", "Within 1.5 eV of the Fermi level the density of states, per eV and atom and averaged over about 0.1 eV, is highest (1.38) at −1.30 eV. It stays above half of that from −1.48 to −0.98 eV. Within 1.5 eV of the Fermi level it is lowest (0.11) at −0.55 eV."]}, "run_times": {"this_property": ["Our DFT code, r²SCAN+rVV10 single point with density of states (8 atoms, 200 k-points, 1,500-point k-mesh for the density of states): 39 s on 16 vCPUs (AMD EPYC)."]}}